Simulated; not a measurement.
{"film": "Rh", "face": "Rh(111)", "precursor": "RhF6", "co_reactants": ["H2O"], "about": "A calculated cycle of thermal atomic layer deposition (ALD), in growth on one face of the film itself, so it says nothing of nucleation on another material. Its values are calculated, and use a measurement only where they say so. The precursor and the process may never have been tried, and volatility wasn't calculated. * marks an adsorbed species, (g) a gas and (s) a solid. Formulas show which atoms are joined, and no multiple bonds.", "caveat": "In rev-vdW-DF2's tests of this slab with Cl, CO and an adatom, a finer k-mesh than the energies' moved an energy of adsorption by up to 0.01 eV (0.6%), a wider cell (where the site was the same) by 0.04 eV (2.1%), and more held layers by 0.06 eV (3.0%), where the percentages are of those energies' mean size. The clean slab has no moment in rev-vdW-DF2, but r²SCAN+rVV10 has a magnetic state that is 3 meV an atom lower, which isn't used.", "series": ["Thermal ALD on Rh(111) with H2O, in which the metal's precursor changes", "Thermal ALD on Rh(111) from RhF6, in which the co-reactant changes", "Thermal ALD from RhF6 and H2O, in which the film or its face changes"], "conditions": "RhF6 at 10 Pa for 2 s, then H2O at 100 Pa for 10 s, each followed by 5 s in vacuum.", "method": {"slab": "The slab was cut from the crystal at rev-vdW-DF2's lattice (a = 3.811 Å), and is 6.6 Å thick, with its lowest 50% of atoms held.", "dft": "Plane-wave PAW DFT in our DFT code. Each adsorbed fragment and each step was calculated alone on a slab about 11 to 14 Å wide. Learned potentials proposed poses and paths, and rev-vdW-DF2 gave the structures and the adsorbates' harmonic vibrations. r²SCAN+rVV10, optB88-vdW and RPBE are single points on those. optB88-vdW is close kin to rev-vdW-DF2, so their agreement shows little. RPBE has no dispersion, and can leave a molecule unbound on those structures, which acts as a false barrier to its landing, so its kinetics means little for bulky precursors. r²SCAN+rVV10 would make this slab a magnet, so for states with a moment it ran without spin, and rev-vdW-DF2's change with spin was added. ", "network": "The steps were listed by rule: the loss of each ligand, the scissions of small fragments, chosen transfers of H and of ligands, and the ways to volatile products. A step outside that list may be faster. A metal complex or silane that any of our cycles doses is taken only in the pose in which it lands, even where a step makes it on the face. Some have a form that is lower by 0.2 to about 2 eV, so such a step can be far too slow.", "rates": "Harmonic transition-state theory, on the adsorbates' own modes less a saddle's lowest, with those under 50 cm⁻¹ raised to that, and ideal gases with their full entropy. There's no tunnelling, and equivalent paths count once. Diffusion and a molecule's landing in its adsorbed state are assumed to have no barrier. An atom joins or leaves a solid, with no barrier, as a bare adatom. On a flat face a lone one usually lies well above the solid, so the last ligand may leave more easily at a real step or island. A metal atom can also do so with one of the face's O, as at a kink, and in a further run with one halogen. Either can give etching, which may or may not be real. Where DFT's layers of a compound film's own elements, or of Al or Zn, gather into islands, atoms also pass straight between those and the solids, which can speed etching as well as growth, though a step's values are a lone adatom's. Other atoms first have to leave theirs.", "simulation": "Our own mean-field rate equations, with 15 sites a nm² and nothing fitted to measurements, ran from the clean face for up to 100 cycles. Residues can go on building up for thousands, so even a growth that isn't marked as still changing may later fall, or stop. By-products never return, one with a metal, Si or B but no C or H leaves no faster than its vapour pressure in that functional allows (where it isn't also a reactant, and the calculated solids and 100 Pa of O2 can make it up; RPBE's is often many powers of ten above the others', and can give false etching), and the face keeps its structure. In a cycle, residues stay on top and block the face, and a solid that their chemical potentials favour is only noted. The precursor was also run by itself, on the steps that all its cycles on this face share, and once more with its metal's carbides, nitrides, oxides and phosphides free to grow and one atomic layer of the film within reach. Any carbon of its own can also become graphite, with no barrier, in a third such run, and in no other. In those three its own O, and its N except on a nitride, are crowded as its other fragments are. No other solid has a surface of its own, so the model can miss the growth of an oxide that ends a real window. The cycles ended sooner only where they repeated exactly, or were very slow to integrate. Any others are marked as still changing if their deposit varied by over 5% plus 0.005 atoms a nm² in the last 30, unless they swing. A swing's mean can depend on the time steps. Bare foreign adatoms that are under 1e-20 a site name no solid, unless the face also holds islands of them, or bare carbon chains.", "crowding": "A fragment's binding weakens as in DFT's layers of it, or of one with the same two or more atoms other than H, and steeply beyond the densest, which a small cell can make too sharp for a large ligand. Any other, and NH3, is raised by the layer's spreading pressure times its van der Waals footprint, and if it's volatile by at most its binding. Any attraction in DFT's layers is left out, unless single atoms gather into islands. A gas with a calculated vapour pressure counts as volatile above 1e-4 Pa, a sharp switch that can itself start or stop the growth. Only this cycle's own layers lend their curves, so another cycle on this face may crowd the same fragment differently. A molecule that may lie on top of the layer takes almost no room, so one that evaporates slowly can pile up past a layer. A metal complex's saddle is raised as its reactants are, and any other by the mean of its two sides. There are no hydrogen bonds between unlike species, so NH3 and H2O are hindered too much. In 5678 of our rev-vdW-DF2 calculations of a fragment or a saddle in a layer of another, made after this rule was chosen, the mean rise was 0.52 eV, and 0.80 eV by this rule, whose mean error was 0.50 eV (77% of the rises' mean size). 40% of those layers were of O, CO, Cl or F, and 75% on pure metals. A full layer can jam, since a step's products need their whole size in it, which can give a false lack of growth. Growth can be very sensitive to those sizes: making one residue 7% smaller cut one cycle's a hundredfold, and giving fragments that differ only in H their own sizes, in place of one, moved some onsets by over 200 K, in several functionals alike. The model also assumes that H crowds only H, that bare metal atoms crowd only each other, that a co-reactant's own O, N, halogen, Si, B, Al or Zn species crowd only each other (but for O beside a halide or oxide precursor), and that all the rest crowd each other. In DFT's layers those groups do crowd each other. The assumption stands in for a real layer's defects and for reactions on top of it, so the groups' amounts can add up to more than a real face holds. One further run has a single group."}, "checks_against_measurements": ["This model missed our pass mark against published processes (70% of each outcome right, and temperatures within 50 K, better than guessing their median and 75% in order). So did an earlier version, whose cases guided its changes. It ran at its own doses, on flat faces, and is fitted to no case, but wasn't built blind to any. Growth counted, self-limited or not, at any temperature that the paper tried, unless one foreign solid stayed favoured. The figures are rev-vdW-DF2's. Its new cases are too few for a pass. Of 6 processes that grew the metal, it grew it in 3, but all of those are just old cases with one more dose. In 6 that grew an oxide or a nitride, it grew no metal, but nothing else either. For 7 precursors, its temperatures of decomposition were a mean 219 K from the published ones (42% of the absolute temperature; +162 K with its sign), or 120 K (23%; +40 K) if their carbon can become graphite, against 85 K for guessing their median. Many of the published ones are only upper bounds, and one is disputed. On the old cases, which are no test of the changes, it grew the metal in 19 of the 24 that did (RPBE in 4, and rev-vdW-DF2 in 2 if every adsorbate crowds every other), and wrongly in 3 of the 11 that didn't. It was off by 78 K (16%; +58 K) in 18 lowest reported temperatures of growth, against 47 K for guessing, and by 267 K (50%; +255 K) in 8 of decomposition, or 126 K (24%; +37 K) with graphite, against 86 K. Temperatures outside 50 to 650 °C count as those ends, and without graphite 9 of the 15 precursors didn't decompose below 650 °C. Most of the processes that grew the metal burn the ligands of Ru, Rh or Ir, and none confirms the model's growth from a chloride, or of a silicide or an aluminide.", "Against the tabulated enthalpies of 26 whole reactions of 12 precursors (halides, carbonyls and RuO₄), for each molecule of precursor, the mean absolute error was 1.57 eV (47% of the mean size) in rev-vdW-DF2, 1.59 (47%) in r²SCAN+rVV10, 1.94 (57%) in optB88-vdW and 1.76 (52%) in RPBE. Every one was too far uphill in every method, so the methods' spread doesn't show this error. VASP repeated three of them in all but RPBE, and was a further 0.05 to 0.36 eV uphill (2% to 13% of the error). In rev-vdW-DF2, 93 differences between them of over 0.3 eV (5.1 on average) were 15% off, and 95% had the right sign. So rev-vdW-DF2 missed our pass mark (0.5 eV and 15%). For 3 that burn two precursors' ligands, the mean absolute error was 5.53 eV (8.9% of the mean size) in rev-vdW-DF2, 4.46 (7.1%) in r²SCAN+rVV10, 5.67 (9.1%) in optB88-vdW and 4.88 (7.8%) in RPBE. So rev-vdW-DF2 missed our pass mark (the same).", "Against 15 barriers of small molecules on Ru, Rh, Ir and NiAl, derived from measurements (three are those of functionals that match molecular beams, one of them RPBE), the mean absolute error was 0.41 eV (46% of the mean size) in rev-vdW-DF2, 0.50 (55%) in r²SCAN+rVV10, 0.35 (39%) in optB88-vdW and 0.16 (18%) in RPBE. On average rev-vdW-DF2 put the 7 from the gas 0.56 eV (77%) too low, the 5 splittings on the surface 0.29 eV (31%) too low and the 3 recombinations 0.28 eV (22%) too high. In rev-vdW-DF2, 29 differences between them of over 0.2 eV (0.87 on average) were 58% off, and 86% had the right sign. So rev-vdW-DF2 missed our pass mark (0.2 eV and 25%, with differences under 50% off and 85% right in sign). RPBE met it. Trends between faces are barely tested. No measured case had a halogen, a precursor or a large ligand, or was on Mo or a silicide.", "Against 9 binding energies of H, O and small molecules on Ru, Rh and Ir, derived from measurements, the mean absolute error was 0.33 eV (29% of the mean size) in rev-vdW-DF2, 0.49 (43%) in r²SCAN+rVV10, 0.33 (29%) in optB88-vdW and 0.29 (25%) in RPBE. In rev-vdW-DF2, all of them were too strong. RPBE's error is mostly that of NH₃ and two alkanes, which it binds too weakly or not at all. In rev-vdW-DF2, 7 differences between them of over 0.2 eV (0.61 on average) were 25% off, and 100% had the right sign. So rev-vdW-DF2 missed our pass mark (0.2 eV and 25%, with differences under 50% off and 85% right in sign). Trends between faces are barely tested. No measured case had a halogen, a precursor or a large ligand, or was on Mo or a compound."], "this_network": {"fragments": 16, "steps": {"with a saddle": 15, "with no saddle on their lowest proposed path": 1, "dropped, since a fragment of theirs falls apart by itself": 1, "left out for want of a value": 1}, "layers": 4, "left_out": ["RhF6* + H* → RhF5* + HF*"]}, "how_steps_are_given": "Each functional's list is the reaction energy and the barrier (electronic, in eV), and log10 of the rate constant per second at 200, 300 and 400 °C. All are for the bare face, and count from reactants that lie apart, so crowding changes them. A rate is the constant times each reactant's coverage, and a landing's is for one site at its dose's pressure. The bonds and the prefactor are rev-vdW-DF2's, and the prefactor goes with the electronic barrier at 300 °C. The lists of fastest steps rank only scissions, chosen transfers and desorption, and not additions or most other reverse steps, which may be faster.", "cycle": {"simulation": "rev-vdW-DF2's at 400 °C", "outcome": "no growth of Rh", "route": "A closed route for one unit of film, which doesn't run at any useful rate. It's pieced together from the commonest steps in any of that simulation's cycles, with a preference for taking up a co-reactant and for ordinary by-products.", "net": {"reaction": "RhF6(g) + 3 H2O(g) → Rh(s) + 3/2 O2(g) + 6 HF(g)", "electronic energy, and free energy at 200, 300 and 400 °C with each gas at 1 bar, in eV": {"rev-vdW-DF2": [-0.02, -2.53, -3.01, -3.49], "r²SCAN+rVV10": [0.15, -2.36, -2.84, -3.32], "optB88-vdW": [0.22, -2.29, -2.78, -3.26], "RPBE": [-0.27, -2.78, -3.26, -3.74]}, "agreement": "The functionals agree on the sign at 300 °C, where they differ by up to 0.48 eV, or 16% of its mean size.", "by_other_methods": {"about": "Enthalpy at 298 K, partly from measurement. The gases and the solid's free atoms are in each method, in Gaussians, with rev-vdW-DF2's vibrations. The atoms condense by their elements' measured enthalpies of sublimation (CRC Handbook, 2000), and a compound forms from its elements in rev-vdW-DF2. It has no spin–orbit coupling, whose lowering of a heavy atom would put deposition further downhill. No rate or simulation uses it. Against the tabulated enthalpies of 12 reductions of gaseous halides and oxides by H₂, the mean absolute error was 0.46 eV (20% of the mean size) in ωB97M-V, 0.55 (23%) in ωB97M(2) and 0.35 (15%) in CCSD(T). So ωB97M-V missed our pass mark (0.5 eV and 15%). On the 26 reactions by which the slabs' methods were checked, the mean absolute error was 0.72 eV (21% of the mean size) in ωB97M-V, 0.85 (25%) in ωB97M(2) and 0.32 (9.4%) in CCSD(T). On the 3 that burn ligands, the mean absolute error was 1.68 eV (2.7% of the mean size) in ωB97M-V, 1.68 (2.7%) in ωB97M(2) and 0.32 (2.1%) in CCSD(T) (on the 1 that gave a value). No scored case had Rh or Ir.", "enthalpy_at_25_°C_eV": {"CCSD(T)": -3.17, "ωB97M-V": -3.11, "ωB97M(2)": -2.36}}}, "doses": [{"dose": "RhF6", "sum": "RhF6(g) + 3 O* → Rh(s) + 3/2 O2(g) + 6 F*", "steps": [{"step": "RhF6(g) → RhF6*", "rev-vdW-DF2": [-4.08, 0.0, 3.7, 3.7, 3.7], "r²SCAN+rVV10": [-4.72, 0.0, 3.7, 3.7, 3.7], "optB88-vdW": [-4.31, 0.0, 3.7, 3.7, 3.7], "RPBE": [-3.06, 0.0, 3.7, 3.7, 3.7]}, {"step": "RhF6* → RhF5* + F*", "rev-vdW-DF2": [-1.2, 0.32, 9.7, 10.2, 10.6], "r²SCAN+rVV10": [-1.62, 0.07, 12.3, 12.4, 12.4], "optB88-vdW": [-1.16, 0.3, 9.9, 10.4, 10.8], "RPBE": [-0.67, 0.77, 4.9, 6.2, 7.2], "bonds_at_the_saddle": "Rh–F 2.43 Å", "log10_prefactor": 13.0}, {"step": "RhF5* → RhF4* + F*", "rev-vdW-DF2": [-0.68, 0.43, 9.1, 9.8, 10.4], "r²SCAN+rVV10": [-0.82, 0.48, 8.5, 9.4, 10.0], "optB88-vdW": [-0.74, 0.42, 9.2, 10.0, 10.5], "RPBE": [-0.53, 0.44, 9.0, 9.8, 10.4], "bonds_at_the_saddle": "Rh–F 2.49 Å", "log10_prefactor": 13.7}, {"step": "RhF4* → RhF3* + F*", "rev-vdW-DF2": [0.14, 0.63, 6.8, 7.9, 8.7], "r²SCAN+rVV10": [0.33, 0.85, 4.5, 6.0, 7.1], "optB88-vdW": [0.23, 0.69, 6.1, 7.4, 8.3], "RPBE": [0.0, 0.45, 8.6, 9.5, 10.1], "bonds_at_the_saddle": "Rh–F 2.50 Å", "log10_prefactor": 13.5}, {"step": "RhF3* → RhF2* + F*", "rev-vdW-DF2": [-0.05, 0.5, 7.3, 8.3, 8.9], "r²SCAN+rVV10": [-0.18, 0.47, 7.7, 8.5, 9.1], "optB88-vdW": [-0.08, 0.46, 7.8, 8.6, 9.2], "RPBE": [0.1, 0.57, 6.6, 7.6, 8.4], "bonds_at_the_saddle": "Rh–F 1.99 Å", "log10_prefactor": 12.6}, {"step": "RhF2* → RhF* + F*", "note": "Its lowest proposed path had no saddle. Any further barrier is the height of a pose on that path over the lowest one.", "rev-vdW-DF2": [0.21, 0.4, 9.6, 10.4, 10.9], "r²SCAN+rVV10": [0.34, 0.61, 7.4, 8.5, 9.3], "optB88-vdW": [0.28, 0.46, 9.0, 9.9, 10.4], "RPBE": [0.1, 0.21, 11.7, 12.0, 12.3], "log10_prefactor": 13.9}, {"step": "RhF* → Rh* + F*", "rev-vdW-DF2": [0.64, 0.75, 4.7, 6.1, 7.0], "r²SCAN+rVV10": [0.53, 0.7, 5.2, 6.5, 7.4], "optB88-vdW": [0.6, 0.69, 5.3, 6.6, 7.5], "RPBE": [0.81, 0.83, 3.8, 5.3, 6.4], "bonds_at_the_saddle": "Rh–F 3.62 Å", "log10_prefactor": 12.7}, {"step": "2 O* → O2*", "times": "3/2", "rev-vdW-DF2": [2.72, 2.81, -16.2, -11.0, -7.4], "r²SCAN+rVV10": [2.93, 3.08, -19.1, -13.4, -9.4], "optB88-vdW": [2.72, 2.8, -16.1, -10.9, -7.3], "RPBE": [2.58, 2.69, -15.0, -10.0, -6.5], "bonds_at_the_saddle": "O–O 1.65 Å", "log10_prefactor": 13.7}, {"step": "O2* → O2(g)", "times": "3/2", "rev-vdW-DF2": [1.7, 1.7, -1.0, 2.1, 4.2], "r²SCAN+rVV10": [1.71, 1.71, -1.1, 2.0, 4.1], "optB88-vdW": [1.73, 1.73, -1.3, 1.8, 3.9], "RPBE": [0.92, 0.92, 7.3, 8.9, 10.0], "log10_prefactor": 17.0}, {"step": "Rh* → Rh(s)", "reaction_energy_eV": {"rev-vdW-DF2": -1.55, "r²SCAN+rVV10": -1.62, "optB88-vdW": -1.47, "RPBE": -1.36}}]}, {"dose": "H2O", "sum": "3 H2O(g) + 6 F* → 6 HF(g) + 3 O*", "steps": [{"step": "H2O(g) → H2O*", "times": "3", "rev-vdW-DF2": [-0.5, 0.0, 5.3, 5.2, 5.2], "r²SCAN+rVV10": [-0.64, 0.0, 5.3, 5.2, 5.2], "optB88-vdW": [-0.51, 0.0, 5.3, 5.2, 5.2], "RPBE": [-0.08, 0.0, 3.7, 3.8, 3.9]}, {"step": "H2O* + F* → HF* + OH*", "times": "3", "rev-vdW-DF2": [0.18, 0.19, 11.5, 11.8, 12.0], "r²SCAN+rVV10": [0.29, 0.29, 10.7, 11.2, 11.4], "optB88-vdW": [0.21, 0.21, 11.3, 11.6, 11.8], "RPBE": [0.1, 0.16, 11.9, 12.1, 12.3], "bonds_at_the_saddle": "O–H 2.06 Å, H–F 0.95 Å", "log10_prefactor": 13.5}, {"step": "OH* + F* → HF* + O*", "times": "3", "rev-vdW-DF2": [-0.08, 0.0, 13.0, 13.1, 13.1], "r²SCAN+rVV10": [0.18, 0.18, 12.1, 12.1, 12.1], "optB88-vdW": [-0.05, 0.0, 13.0, 13.1, 13.0], "RPBE": [-0.43, 0.0, 13.0, 13.1, 13.1], "bonds_at_the_saddle": "F–H 1.19 Å, H–O 1.21 Å", "log10_prefactor": 13.1}, {"step": "HF* → HF(g)", "times": "6", "rev-vdW-DF2": [0.19, 0.19, 11.6, 11.8, 12.0], "r²SCAN+rVV10": [0.25, 0.25, 11.0, 11.3, 11.5], "optB88-vdW": [0.21, 0.21, 11.4, 11.6, 11.8], "RPBE": [0.05, 0.05, 13.0, 13.0, 13.0], "log10_prefactor": 13.5}]}]}, "competing_reactions": {"fastest_steps_of_each_reactant_and_ligand": {"RhF6*": [{"step": "RhF6* → RhF5* + F*", "values": "as above"}, {"step": "RhF6* → RhF6(g)", "rev-vdW-DF2": [4.08, 4.08, -26.9, -19.5, -14.4], "r²SCAN+rVV10": [4.72, 4.72, -33.8, -25.2, -19.2], "optB88-vdW": [4.31, 4.31, -29.3, -21.5, -16.0], "RPBE": [3.06, 3.06, -16.1, -10.6, -6.7], "log10_prefactor": 16.3}], "H2O*": [{"step": "H2O* + F* → HF* + OH*", "values": "as above"}, {"step": "H2O* → H2O(g)", "rev-vdW-DF2": [0.5, 0.5, 10.1, 10.8, 11.3], "r²SCAN+rVV10": [0.64, 0.64, 8.6, 9.6, 10.2], "optB88-vdW": [0.51, 0.51, 10.0, 10.7, 11.2], "RPBE": [0.08, 0.08, 13.0, 13.1, 13.1], "log10_prefactor": 15.2}, {"step": "H2O* + O* → 2 OH*", "rev-vdW-DF2": [0.26, 0.37, 8.8, 9.2, 9.6], "r²SCAN+rVV10": [0.11, 0.37, 8.7, 9.2, 9.5], "optB88-vdW": [0.26, 0.38, 8.7, 9.2, 9.5], "RPBE": [0.53, 0.53, 6.8, 7.7, 8.5], "bonds_at_the_saddle": "O–H 1.32 Å, H–O 1.14 Å", "log10_prefactor": 12.5}]}, "the_precursor_alone": {"about": "One dose and purge of the precursor on the clean face at 400 °C, in rev-vdW-DF2's simulation.", "gases_given_off_less_taken_up_per_nm2": {"RhF6(g)": -11, "RhF5(g)": 5.4, "RhF4(g)": 4.5, "F2(g)": 2.7, "F(g)": 0.16}, "left_on_each_nm2": {"F*": 14}, "doubt": "For its gases to leave at 400 °C, the model's crowding has to weaken their binding: RhF5's by at least 2.1 eV, RhF4's by at least 1.4 eV and F2's by at least 3.0 eV. On a real face they may stay, or react in another way.", "one_of_its_routes": "RhF6(g) → RhF5(g) + F*", "steps": [{"step": "RhF6(g) → RhF6*", "values": "as above"}, {"step": "RhF6* → RhF5* + F*", "values": "as above"}, {"step": "RhF5* → RhF5(g)", "rev-vdW-DF2": [4.71, 4.71, -31.2, -22.6, -16.6], "r²SCAN+rVV10": [5.53, 5.53, -40.0, -29.8, -22.8], "optB88-vdW": [4.84, 4.84, -32.6, -23.8, -17.6], "RPBE": [3.22, 3.22, -15.3, -9.5, -5.4], "log10_prefactor": 18.8}]}, "by_thermodynamics": {"about": "Each reactant's most favourable overall reaction by itself or with the film, whatever its rate, among the calculated solids and this network's gases, by rev-vdW-DF2's free energy at 300 °C.", "RhF6": {"reaction": "Rh(s) + RhF6(g) → 2 RhF3(s)", "electronic energy, and free energy at 200, 300 and 400 °C with each gas at 1 bar, in eV": {"rev-vdW-DF2": [-3.86, -2.72, -2.49, -2.27], "r²SCAN+rVV10": [-5.12, -3.97, -3.75, -3.53], "optB88-vdW": [-4.48, -3.33, -3.11, -2.88], "RPBE": [-2.43, -1.28, -1.06, -0.84]}, "agreement": "The functionals agree on the sign at 300 °C, where they differ by up to 2.69 eV, or 103% of its mean size."}, "H2O": "none"}, "decomposition_in_the_gas": {"method": "Single points in Gaussian bases in our DFT code, on PBE0-D3(BJ) structures, for the single steps that a search with the learned potential OrbMol-v2 found likeliest. Saddles have transition-state theory's rates, and bonds that break without one a ceiling, from rejoining at every collision. The rates are for 10 Pa of the vapour in 100 Pa of N2, and are forward ones alone, so less is lost where the products rejoin. Surfaces, chains and routes of several steps aren't counted, and can be far faster. Against 5 measured rates of silanes' and aluminium alkyls' eliminations at high pressure, the rates were off by a mean factor of 18.1 in ωB97M-V, 19.8 in PBE0-D3(BJ) and 86.0 in r²SCAN-D4. As free-energy barriers, in ωB97M-V, 8 differences between them of over 0.2 eV (0.68 on average) were 29% off, and 100% had the right sign. So ωB97M-V missed our pass mark (tenfold, with differences under 50% off and 85% right in sign). No transition metal's rate was checked, nor the slowing at low pressure. These rates aren't in the simulation.", "RhF6": {"fastest_at_400_°C": "RhF6 → RhF5 + F", "doubts": ["The total lacks RhF6 → RhF4 + F2, which has no rate but may be faster."], "log10 of a ceiling on the calculated channels' forward rate per second at 200, 300 and 400 °C": {"ωB97M-V": [-1.2, 1.2, 2.8], "PBE0-D3(BJ)": [-3.8, -0.8, 1.2], "r²SCAN-D4": [-11.2, -6.3, -3.1], "ωB97M(2)": [-4.0, -0.9, 1.1], "CCSD(T)": [-1.9, 0.7, 2.3]}}, "H2O": {"fastest_at_400_°C": "H2O → OH + H", "log10 of a ceiling on the calculated channels' forward rate per second at 200, 300 and 400 °C": {"ωB97M-V": [-45.4, -36.0, -29.4], "PBE0-D3(BJ)": [-44.1, -35.0, -28.5], "r²SCAN-D4": [-44.1, -34.9, -28.5], "ωB97M(2)": [-45.7, -36.3, -29.6], "CCSD(T)": [-45.7, -36.3, -29.6]}}}}, "simulated_growth": {"about": "Simulated every 25 °C. Growth is the metal's atoms a nm² in the last cycle, and counts from 0.15. It's unlimited, as in chemical vapour deposition, if it's over 30 or if a dose of the precursor by itself still deposits over a quarter as much after 200 to 1,900 s of it, on the shared steps, which lack any traps or routes that this cycle's add. That deposit may then still be changing, by tenfold or more. What one reactant deposits otherwise is named at about that share, and etching is a net loss of the metal. Such rates assume an endless supply of gas. Self-limited growth needn't be saturated, since the cycle may clear the residues that stop a reactant by itself. A window is where growth is self-limited, the metal's share of the deposit is within 9 at.% of the film's, the precursor doesn't go on depositing with its residues, and no foreign solid is named. One is named only if it's favoured at the end of every dose (in unlimited growth, of the precursor's), among the elements and the incomplete set of compounds, nearly all binary, that were calculated. The face also has to hold over one atom a nm² of each of its foreign elements, even if only in whole ligands, so a solid may be favoured within a window too. Of several, the one that gains most for each of its atoms is named, though another may be more stable. Where the cycles swing, and no solid passes that test in all of them, one that passes it in over half of them is named. All four functionals put every checked deposition from a halide, a carbonyl or RuO4 too far uphill, by about half of its enthalpy's mean size, so a lack of growth, or etching, may be false even where they agree.", "doubt": "RhF4 or RhF5 leaves as fast as its vapour pressure in the model allows at 100 °C in rev-vdW-DF2; 150 °C in r²SCAN+rVV10; 150 °C in optB88-vdW. That rate is an upper bound, and the pressure can be several powers of ten off, so any etching, onset or end of growth there is unsure. Up to 400 °C the film is etched as RhF5 in only some functionals (350 to 400 °C in RPBE), so that may be their error.", "rev-vdW-DF2": {"outcomes": {"50 to 350 °C": "no growth of Rh, with solid RhO2 favoured", "375 to 500 °C": "no growth of Rh", "525 to 650 °C": "etching"}, "°C": [100, 150, 200, 250, 300, 350, 400], "Rh in a cycle": [0, 0, 0, 0, 0, 0, 0], "Rh from the precursor alone": [0, 0, 0, 0, 0, 0, 0], "at_400_°C_where_the_cycles_give_no_growth": {"left_on_each_nm2": {"O*": 8.0}}}, "r²SCAN+rVV10": {"outcomes": {"50 °C": "no growth of Rh, with solid RhF3 favoured", "75 to 350 °C": "no growth of Rh, with solid RhO2 favoured", "375 °C": "no growth of Rh, with solid Rh2O3 favoured", "400 °C": "no growth of Rh, with solid RhO2 favoured", "425 to 475 °C": "no growth of Rh, with solid Rh2O3 favoured", "500 to 550 °C": "no growth of Rh", "575 to 650 °C": "etching"}, "°C": [100, 150, 200, 250, 300, 350, 400], "Rh in a cycle": [0, 0, 0, 0, 0, 0, 0], "Rh from the precursor alone": [0, 0, 0, 0, 0, 0, 0], "at_400_°C_where_the_cycles_give_no_growth": {"left_on_each_nm2": {"O*": 11}}}, "optB88-vdW": {"outcomes": {"50 to 375 °C": "no growth of Rh, with solid RhO2 favoured", "400 to 500 °C": "no growth of Rh", "525 to 650 °C": "etching"}, "°C": [100, 150, 200, 250, 300, 350, 400], "Rh in a cycle": [0, 0, 0, 0, 0, 0, 0], "Rh from the precursor alone": [0, 0, 0, 0, 0, 0, 0], "at_400_°C_where_the_cycles_give_no_growth": {"left_on_each_nm2": {"O*": 8.0}}}, "RPBE": {"outcomes": {"50 to 275 °C": "no growth of Rh, with solid RhO2 favoured", "300 to 325 °C": "no growth of Rh", "350 to 650 °C": "etching"}, "°C": [100, 150, 200, 250, 300, 350, 400], "Rh in a cycle": [0, 0, 0, 0, 0, -1.6, -2.0], "Rh from the precursor alone": [0, 0, 0, 0, 0, -1.6, -1.9], "at_325_°C_where_the_cycles_give_no_growth": {"left_on_each_nm2": {"O*": 6.9}}}, "rev-vdW-DF2, if every adsorbate crowds every other": {"50 to 350 °C": "no growth of Rh, with solid RhO2 favoured", "375 to 500 °C": "no growth of Rh", "525 to 650 °C": "etching"}, "rev-vdW-DF2, if a metal atom can join or leave the film with one halogen, as at a kink": {"50 to 350 °C": "no growth of Rh, with solid RhO2 favoured", "375 to 650 °C": "etching"}}, "one_simulated_cycle": {"about": "Cycle 3 of rev-vdW-DF2's simulation at 400 °C, on each nm². Only the largest amounts are given.", "doses": [{"dose": "RhF6", "gases_given_off_less_taken_up": {"RhF6(g)": -13, "RhF5(g)": 9.7, "O2(g)": 3.8, "RhF4(g)": 3.4, "F2(g)": 1.5, "F(g)": 0.12}, "left_after_its_purge": {"F*": 13, "O*": 0.49}}, {"dose": "H2O", "gases_given_off_less_taken_up": {"HF(g)": 13, "H2O(g)": -7.7, "H2(g)": 1.1, "O2(g)": 0.062}, "left_after_its_purge": {"O*": 8.0}}]}, "simulated_window_up_to_400_°C": {"rev-vdW-DF2": "none", "r²SCAN+rVV10": "none", "optB88-vdW": "none", "RPBE": "none", "agreement": "No functional has one.", "rev-vdW-DF2, if every adsorbate crowds every other": "none", "rev-vdW-DF2, if the steps whose tops weren't found have no barrier": "none", "rev-vdW-DF2, if a metal atom can join or leave the film with one halogen, as at a kink": "none"}}